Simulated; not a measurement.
{"material": "amorphous SiO₂/largely crystalline HfO₂ with an oxide layer of 75% Sc and 25% Zr", "family": "dipole layers between amorphous silica and largely crystalline hafnia", "design": {"dopant": "Sc", "codopant": "Zr", "share": 25}, "added_cations_1e14_per_cm2": {"Sc": 5.44, "Zr": 1.81}, "method": "Learned potentials made this structure. NEP89 quenched the two films, and PET-MAD relaxed them, and then, with every mass set to 25 u, melted the middle of the stack at 5000 K, held it at 3200 K for 4.5 ps, cooled it to 1400 K in 9 ps and then to 100 K, and relaxed it. r²SCAN at 500 eV (PAW, Γ point, dipole correction) then relaxed it for up to 12 steps, towards 0.12 eV/Å. Atoms tagged 0 stayed where the potentials put them, and those tagged 2 moved as one body. The undoped stacks' and crystalline oxides' values were calculated beforehand in the DFT code, with the same PAW files. A threshold shift is the vacuum step of a blank, which is the same stack with a layer of HfO₂, less this stack's.", "check_against_measurements": "This method missed its check: for six elements, differences between mean shifts were 0.32 V off, where 0.25 was allowed and predicting no change gives 0.44. That supports a large change's direction, and not its size. The other quantities are unchecked. Measured with Sc alone, in other stacks: −0.05 V for a whole film of its oxide, with fixed charge taken out (Adachi et al., ECS Transactions 11(4), 157, 2007). No measured shift was compared for Zr.", "limits": "There is no silicon channel, gate metal or fixed charge, and the layer was put at the interface by hand. The potentials have no explicit long-range electrostatics. PET-MAD's energies favour large dipoles more than r²SCAN's do, so it probably exaggerates differences between layers. The slab's free faces can set its gap. The melt's height is fixed by an assumed volume for each oxide, which the added thickness mostly repeats.", "note": "This is one small glass. Its step scatters from glass to glass by 0.6 to 1.2 V, depending on the layer, so only the mean of many is a prediction. A state's shares are as the DFT code divides it among the atoms, and another division would give other shares.", "zero_of_the_shifts": "The blank only adds HfO₂ to HfO₂, which should shift nothing, yet its vacuum step lies 0.26 ± 0.05 V from that of the stack with no layer, for an unknown cause. So the zero of these shifts is unsure by about that much, and those from the blank were mostly more negative than the measured ones. This layer's mean shift is negative from the blank and positive from the stack with no layer, so the calculation doesn't show which way it moves a threshold.", "threshold_shift_of_all_cells_V": {"mean": -0.124, "standard_error": 0.065, "cells": 127, "mean_from_the_stack_with_no_layer": 0.14}, "r2SCAN": {"vacuum_step_hafnia_less_silica_eV": -0.271, "slab_gap_eV": 3.537, "highest_filled_state_shares": {"O": 0.94, "Si": 0.0, "Hf": 0.05, "Sc": 0.0, "Zr": 0.0}, "lowest_empty_state_shares": {"O": 0.29, "Si": 0.01, "Hf": 0.09, "Sc": 0.04, "Zr": 0.56}, "threshold_shift_V": -0.183, "largest_force_left_eV_per_angstrom": 0.116, "dopants": {"Sc": {"effective_coordination_number": 5.46, "oxygen_bond_angstrom": 2.125, "share_of_its_oxygens_on_Si": 0.36, "share_of_its_oxygens_on_Hf": 0.64}, "Zr": {"effective_coordination_number": 4.23, "oxygen_bond_angstrom": 2.039, "share_of_its_oxygens_on_Si": 0.44, "share_of_its_oxygens_on_Hf": 0.33}}, "Si_O_Si_bridges": 39, "oxygens_on_one_Si": 18, "O_O_bonds": 0}, "structure_from_the_learned_potentials": {"cell_angstrom": [10.5, 10.5, 29.0], "elements": "O O Si Si Si O O O Si O O Si O O Si O Si O Si Si O O O O O Si O Si O O O O Si O Si Si O O Si O O O O Si O O O O O O Si O O Si O O O O O O Si O Si O Si Si O O O Si Si O O O O O O O Hf O O Hf O Hf O Hf Hf O Hf O Hf Hf O O Hf O O O Hf O O O O O O Hf O O Hf O O Hf O O Hf O Hf O Hf O Hf Hf Hf O Hf O Hf O O O Hf O O O O O O O O O Hf O O Hf Sc Sc Sc O O Sc O O O Sc O O O O Zr Sc O Zr O O O", "tags": "111000111001100110111010000111100000001000100111101011110011111010111000221111211121221112211211222122211221112111112111122122111212121122111112111111111111111111111", "positions_angstrom": [[3.359, 10.116, 9.986], [9.219, 0.595, 10.822], [0.604, 6.095, 11.337], [5.177, 0.056, 6.889], [10.236, 8.836, 7.275], [8.065, 0.122, 8.588], [7.766, 2.96, 17.949], [1.093, 1.033, 10.509], [6.141, 0.261, 16.087], [1.141, 4.42, 7.669], [4.697, 5.555, 5.709], [4.711, 2.312, 11.074], [5.595, 8.82, 13.311], [2.021, 5.082, 5.304], [1.091, 3.98, 6.102], [1.049, 4.786, 12.233], [4.042, 8.37, 13.292], [6.965, 6.523, 6.852], [9.0, 9.924, 9.732], [4.776, 4.756, 9.454], [1.24, 6.132, 9.783], [5.476, 10.496, 8.452], [7.92, 6.765, 9.207], [4.266, 1.364, 6.49], [8.49, 2.088, 6.86], [3.159, 6.142, 5.834], [2.283, 10.496, 5.519], [4.993, 10.189, 9.935], [5.556, 0.909, 10.89], [9.783, 2.082, 12.658], [5.016, 6.249, 9.963], [9.384, 10.019, 6.479], [2.674, 8.983, 6.032], [4.204, 9.258, 6.61], [2.622, 1.268, 6.502], [8.585, 3.684, 6.516], [8.774, 4.814, 7.696], [2.877, 6.382, 7.422], [2.443, 0.939, 9.67], [6.706, 0.15, 6.283], [2.934, 7.616, 5.151], [1.292, 8.655, 6.864], [3.145, 9.727, 13.351], [8.154, 0.487, 7.01], [1.854, 2.555, 5.924], [8.497, 8.732, 10.731], [3.2, 4.566, 9.226], [2.817, 4.11, 14.339], [5.403, 3.644, 10.461], [9.471, 7.399, 7.082], [6.503, 4.922, 15.597], [7.084, 4.106, 5.925], [5.637, 8.795, 10.354], [0.072, 0.889, 11.772], [6.045, 1.17, 14.722], [4.042, 7.468, 11.934], [10.009, 3.853, 5.67], [5.543, 4.683, 8.072], [1.0, 7.26, 12.456], [9.478, 6.224, 11.192], [8.234, 7.138, 10.733], [6.87, 6.923, 11.642], [2.318, 0.419, 14.072], [2.164, 1.002, 8.062], [5.394, 7.358, 11.026], [2.068, 5.464, 8.485], [6.169, 6.531, 15.305], [3.355, 2.151, 10.223], [7.457, 0.713, 16.952], [8.352, 6.4, 7.715], [6.032, 5.204, 6.599], [10.206, 9.215, 8.856], [9.416, 3.303, 22.205], [1.91, 10.164, 21.586], [4.965, 0.661, 17.17], [7.678, 4.37, 20.239], [6.337, 4.012, 14.254], [1.003, 7.489, 15.139], [3.352, 8.564, 22.034], [2.839, 5.622, 16.863], [7.44, 6.761, 21.394], [7.058, 8.242, 14.435], [9.994, 8.648, 23.849], [6.008, 3.706, 21.178], [1.94, 1.569, 23.511], [3.121, 1.528, 21.848], [1.902, 1.418, 16.775], [5.05, 5.696, 20.93], [4.502, 3.051, 14.512], [4.17, 3.346, 22.001], [8.727, 1.385, 22.0], [0.674, 0.145, 19.844], [7.959, 6.65, 18.718], [6.851, 4.72, 22.745], [5.998, 10.3, 20.994], [1.672, 1.512, 13.072], [9.807, 6.998, 21.964], [7.253, 7.711, 23.776], [5.978, 6.584, 22.824], [10.051, 1.769, 20.256], [9.921, 10.139, 21.71], [1.545, 3.52, 21.711], [2.021, 8.616, 23.665], [6.768, 2.083, 21.918], [3.292, 8.57, 20.044], [0.667, 6.89, 23.424], [1.764, 6.78, 21.726], [2.065, 1.709, 20.096], [6.22, 7.191, 19.727], [2.599, 4.749, 19.815], [1.933, 4.995, 23.734], [6.261, 1.656, 18.542], [8.786, 7.27, 13.951], [10.292, 6.042, 17.605], [9.192, 1.946, 16.909], [2.203, 0.039, 18.216], [8.76, 5.208, 21.966], [8.443, 8.631, 20.285], [0.983, 3.413, 19.773], [5.194, 4.228, 16.401], [9.721, 7.316, 19.657], [3.064, 5.14, 22.025], [0.552, 3.352, 23.405], [5.048, 6.381, 18.237], [8.423, 8.507, 22.371], [9.936, 1.387, 23.693], [3.977, 9.6, 18.555], [10.028, 5.176, 20.122], [0.022, 0.663, 17.64], [7.42, 10.301, 22.369], [3.966, 4.645, 18.331], [9.957, 5.178, 23.746], [4.677, 0.83, 19.789], [5.437, 8.356, 21.587], [2.431, 3.119, 17.73], [5.883, 9.056, 19.141], [3.982, 6.731, 23.086], [4.348, 10.488, 22.272], [7.387, 0.816, 19.837], [0.431, 8.7, 18.933], [8.622, 4.722, 18.467], [3.211, 8.52, 17.026], [5.315, 3.376, 19.187], [0.728, 10.237, 23.299], [1.891, 6.072, 13.933], [4.217, 7.007, 16.35], [0.787, 3.295, 13.674], [0.253, 9.998, 12.585], [4.572, 2.5, 12.656], [1.128, 4.526, 16.7], [10.272, 3.481, 18.035], [8.254, 9.95, 13.924], [9.588, 8.578, 16.059], [9.55, 6.487, 15.79], [0.311, 5.03, 14.914], [7.974, 5.038, 16.336], [8.631, 2.188, 15.018], [3.228, 1.372, 15.129], [10.281, 8.676, 13.96], [0.961, 8.863, 16.888], [3.581, 7.285, 14.404], [7.9, 1.343, 13.553], [6.134, 9.155, 15.95], [1.309, 10.282, 15.236], [0.587, 2.572, 15.782]]}, "structure_after_r2SCAN": {"cell_angstrom": [10.5, 10.5, 29.0], "elements": "O O Si Si Si O O O Si O O Si O O Si O Si O Si Si O O O O O Si O Si O O O O Si O Si Si O O Si O O O O Si O O O O O O Si O O Si O O O O O O Si O Si O Si Si O O O Si Si O O O O O O O Hf O O Hf O Hf O Hf Hf O Hf O Hf Hf O O Hf O O O Hf O O O O O O Hf O O Hf O O Hf O O Hf O Hf O Hf O Hf Hf Hf O Hf O Hf O O O Hf O O O O O O O O O Hf O O Hf Sc Sc Sc O O Sc O O O Sc O O O O Zr Sc O Zr O O O", "tags": "111000111001100110111010000111100000001000100111101011110011111010111000221111211121221112211211222122211221112111112111122122111212121122111112111111111111111111111", "positions_angstrom": [[3.407, 10.164, 10.025], [9.234, 0.618, 10.784], [0.691, 6.179, 11.297], [5.177, 0.056, 6.889], [10.236, 8.836, 7.275], [8.065, 0.122, 8.588], [8.114, 3.063, 17.752], [1.141, 1.184, 10.418], [6.547, 0.284, 15.967], [1.141, 4.42, 7.669], [4.697, 5.555, 5.709], [4.815, 2.365, 11.047], [5.756, 8.964, 13.14], [2.021, 5.082, 5.304], [1.091, 3.98, 6.102], [1.232, 4.894, 12.157], [4.215, 8.509, 13.21], [6.965, 6.523, 6.852], [9.006, 9.925, 9.72], [4.803, 4.817, 9.461], [1.233, 6.197, 9.713], [5.476, 10.496, 8.452], [7.96, 6.767, 9.218], [4.266, 1.364, 6.49], [8.49, 2.088, 6.86], [3.159, 6.142, 5.834], [2.283, 10.496, 5.519], [5.042, 10.228, 9.95], [5.645, 0.962, 10.843], [9.986, 2.229, 12.487], [5.104, 6.309, 9.934], [9.384, 10.019, 6.479], [2.674, 8.983, 6.032], [4.204, 9.258, 6.61], [2.622, 1.268, 6.502], [8.585, 3.684, 6.516], [8.774, 4.814, 7.696], [2.877, 6.382, 7.422], [2.521, 0.993, 9.654], [6.706, 0.15, 6.283], [2.934, 7.616, 5.151], [1.292, 8.655, 6.864], [3.347, 9.875, 13.249], [8.154, 0.487, 7.01], [1.854, 2.555, 5.924], [8.542, 8.745, 10.738], [3.218, 4.633, 9.273], [3.119, 4.296, 14.281], [5.466, 3.721, 10.448], [9.471, 7.399, 7.082], [6.852, 4.996, 15.398], [7.084, 4.106, 5.925], [5.74, 8.845, 10.318], [0.111, 0.976, 11.629], [6.384, 1.225, 14.635], [4.111, 7.563, 11.874], [10.009, 3.853, 5.67], [5.543, 4.683, 8.072], [1.122, 7.38, 12.344], [9.552, 6.251, 11.205], [8.306, 7.144, 10.737], [6.941, 6.97, 11.667], [2.63, 0.6, 14.025], [2.164, 1.002, 8.062], [5.474, 7.419, 10.999], [2.068, 5.464, 8.485], [6.455, 6.576, 15.045], [3.465, 2.194, 10.175], [7.865, 0.765, 16.806], [8.352, 6.4, 7.715], [6.032, 5.204, 6.599], [10.206, 9.215, 8.856], [9.822, 3.39, 22.049], [2.316, 10.25, 21.43], [5.377, 0.677, 17.05], [8.075, 4.438, 20.081], [6.692, 4.01, 14.104], [1.317, 7.596, 14.994], [3.759, 8.651, 21.878], [3.189, 5.741, 16.805], [7.846, 6.843, 21.234], [7.281, 8.3, 14.153], [10.401, 8.734, 23.693], [6.415, 3.782, 21.039], [2.347, 1.656, 23.355], [3.528, 1.614, 21.692], [2.251, 1.531, 16.72], [5.456, 5.778, 20.77], [4.751, 3.192, 14.46], [4.576, 3.432, 21.844], [9.134, 1.471, 21.844], [1.05, 0.238, 19.708], [8.334, 6.741, 18.556], [7.258, 4.806, 22.589], [6.405, 10.392, 20.848], [1.998, 1.728, 13.094], [10.213, 7.084, 21.808], [7.66, 7.797, 23.62], [6.384, 6.67, 22.668], [10.447, 1.876, 20.128], [10.327, 10.225, 21.553], [1.952, 3.606, 21.555], [2.428, 8.702, 23.508], [7.176, 2.172, 21.791], [3.704, 8.623, 19.896], [1.073, 6.977, 23.268], [2.17, 6.866, 21.57], [2.451, 1.802, 19.93], [6.619, 7.29, 19.578], [2.986, 4.854, 19.703], [2.339, 5.081, 23.578], [6.643, 1.738, 18.39], [9.077, 7.406, 13.869], [10.66, 6.184, 17.478], [9.567, 2.047, 16.776], [2.589, 0.092, 18.078], [9.167, 5.294, 21.81], [8.831, 8.723, 20.119], [1.36, 3.503, 19.638], [5.528, 4.354, 16.228], [10.109, 7.406, 19.482], [3.47, 5.227, 21.869], [0.959, 3.439, 23.249], [5.456, 6.474, 18.086], [8.829, 8.594, 22.215], [10.343, 1.474, 23.537], [4.367, 9.671, 18.415], [10.407, 5.274, 19.97], [0.41, 0.837, 17.598], [7.826, 10.387, 22.213], [4.344, 4.757, 18.248], [10.363, 5.264, 23.59], [5.065, 0.919, 19.648], [5.844, 8.442, 21.431], [2.812, 3.245, 17.618], [6.278, 9.151, 18.99], [4.389, 6.817, 22.93], [4.755, 10.575, 22.116], [7.784, 0.929, 19.682], [0.814, 8.806, 18.786], [8.977, 4.812, 18.323], [3.609, 8.589, 16.886], [5.701, 3.459, 19.034], [1.135, 10.324, 23.143], [2.146, 6.18, 13.782], [4.583, 7.046, 16.215], [0.959, 3.368, 13.603], [0.475, 10.189, 12.515], [4.753, 2.562, 12.625], [1.502, 4.651, 16.571], [10.63, 3.611, 17.895], [8.474, 10.05, 13.781], [10.004, 8.746, 15.96], [9.873, 6.629, 15.69], [0.605, 5.152, 14.824], [8.295, 5.171, 16.169], [9.024, 2.268, 14.876], [3.598, 1.491, 15.091], [10.55, 8.828, 13.893], [1.401, 8.92, 16.761], [3.827, 7.415, 14.325], [8.114, 1.472, 13.471], [6.536, 9.184, 15.763], [1.654, 10.432, 15.188], [0.943, 2.687, 15.684]]}, "run_times": ["melt and quench of 2 cells with the learned potential PET-MAD, 64 runs (165 atoms): 1,986 to 4,777 s each on 4 vCPUs (AMD EPYC, Intel Xeon).", "r²SCAN relaxation, 128 runs (165 atoms): 116 to 967 s each on 16 vCPUs (AMD EPYC, Intel Xeon).", "HSE06 single point, 4 runs (165 atoms): 430 to 681 s each on 16 vCPUs (AMD EPYC)."]}